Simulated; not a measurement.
{"formula": "Ti3Cu5", "space_group": "Fmmm", "property": "magnetic ground state among collinear orders", "method": {"name": "r²SCAN", "program": "dft", "known_error": "On metals with no moment on V to Ni or in an f shell in our tests, it told rightly whether a magnet has a net moment or is an antiferromagnet in 4 of 7, gave moments to 7 of 18 that have no magnetic order, and made weak magnets' moments several times too large. Its competing phases and elements may have used any of our builds. Put on one zero, their energies agreed within 0.13 meV per atom in nine of ten, but about one magnetic run in fifty ended in another state."}, "notes": ["The moments are spins alone, and a site's is that within a sphere whose radius is about 0.4 of its atom's shortest bond.", "A label such as Ti1 counts that element's sites, in the structure's order.", "The polarisation is averaged over about 0.1 eV.", "r²SCAN can give a metal moments that are too large, or that the real one lacks, and can choose the wrong order."], "caution": "Some of these results are doubtful; see the notes after them.", "values": {"magnetic_order": "ferromagnetic", "kind_of_order_is_decided_in_this_method": true, "net_moment_μB_per_formula_unit": 2.12, "magnetisation_T": 0.23, "site_moments_μB": {"Ti1": 0.25, "Ti2": 0.58, "Cu2": 0.04}, "spin_polarisation_at_fermi_level_percent": 12, "list_of_orders": [{"order": "parallel spins", "energy_meV_per_magnetic_atom": 0}, {"order": "spins opposed in none of the Ti2–Ti2 pairs at 2.79 Å, all at 3.38 Å and none at 5.50 Å", "energy_meV_per_magnetic_atom": 0.8}, {"order": "spins opposed in none of the Ti2–Ti2 pairs at 2.79 Å, none at 3.38 Å and all at 5.50 Å (0.5 μB on only 2/3 of the Ti)", "energy_meV_per_magnetic_atom": 15.9}, {"order": "spins opposed in half of the Ti2–Ti2 pairs at 2.79 Å, half at 3.38 Å and all at 5.50 Å", "energy_meV_per_magnetic_atom": 22}, {"order": "spins opposed in all of the Ti2–Ti2 pairs at 2.79 Å, all at 3.38 Å and none at 5.50 Å", "energy_meV_per_magnetic_atom": 58}]}, "structure": {"cell": {"a": 5.554, "b": 6.742, "c": 11.563}, "sites": [["Ti", "4a", 0, 0, 0], ["Ti", "8i", 0, 0, 0.2623], ["Cu", "4b", 0, 0, 0.5], ["Cu", "16j", 0.25, 0.25, 0.118]], "relaxed_in": "r²SCAN", "starting_structure": "a calculated one from the Alexandria database"}, "ground_state": {"method": "r²SCAN", "program": "dft", "energy_above_hull_meV_per_atom": 85}, "notes_on_the_results": {"notes": ["By their coarse meshes of k-points, the list's energies can be several meV off.", "Another structure of this formula, one from Alexandria in space group P4/mmm, lies 58 meV per atom below the crystal.", "This is the lowest state found from 13 collinear starts. The list's distances and energies, per magnetic atom, are from rougher runs with fewer k-points, on the structure relaxed from parallel spins. With the two compared states relaxed and with the full k-points, the best other state lies 4.6 meV per magnetic atom higher. The list leaves out further states, from +60 up. The atoms that count as magnetic here are 2/3 of the Ti."]}}